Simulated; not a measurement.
{"formula": "In2Ge2O7", "space_group": "Fd-3m", "property": "self-trapping of a carrier as a small polaron", "of": {"carrier": "electron"}, "method": {"name": "r²SCAN supercell at one k-point, searched from several distortions in PBEsol, with the carrier's self-interaction avoided by taking its energy from an orbital of the distorted, neutral cell and its forces from a run with a twentieth of it", "program": "VASP 6.6.1, with our DFT code for the permittivities", "known_error": "In 34 cases in oxides and halides, of which only three were free holes, it agreed with measurement on whether a carrier traps itself."}, "notes": ["A starting distortion around a single atom was calculated for In, and for no other element.", "The remaining notes are on the crystal's structure and ground state.", "The gap of an oxide of Zn, Cd, In or tetravalent Sn in r²SCAN is often half the real one."], "structure": {"origin_choice": 2, "cell": {"a": 9.738}, "sites": [["In", "16c", 0, 0, 0], ["Ge", "16d", 0.5, 0.5, 0.5], ["O", "8a", 0.125, 0.125, 0.125], ["O", "48f", 0.4214, 0.125, 0.125]], "relaxed_in": "r²SCAN", "starting_structure": "a calculated one from the Materials Project"}, "values": {"trapping_energy_eV": 0.0}, "ground_state": {"method": "r²SCAN", "program": "our DFT code", "energy_above_hull_meV_per_atom": 0, "magnetic_order": "none"}, "notes_on_the_results": {"notes": ["The supercell has 88 atoms, and its images lie 9.7 Å apart. In that cell, at one mean-value k-point, away from Γ, VASP relaxed two starting distortions with PBEsol, in which none bound the electron, and then the likeliest of them with r²SCAN. In r²SCAN, at that k-point, the undistorted cell's lowest empty orbital is 47% on O, 42% on In and 10% on Ge, counting only what lies within spheres about the atoms, which would miss much of it if it is s-like.", "No self-trapped electron was found. From the likeliest starting structure it spread too far to count as localised in both functionals, even when the forces that it exerts on the atoms were artificially increased. So the trapping energy is given as 0. A large polaron, wider than the cell, isn't ruled out."]}, "run_times": {"this_property": ["Our DFT code, r²SCAN single point (22 atoms, 4×4×4 k-mesh): 5 s on 4 vCPUs (AMD EPYC 9R45).", "Our DFT code, r²SCAN DFPT Γ-point phonons, permittivity and Born charges with their ground state (22 atoms, 4×4×4 k-mesh, further k-points of its own for the field's response): 2.2 min on 4 vCPUs (Intel Xeon).", "pydefect, finite-size charge corrections, 2 runs: 3 s each on 4 vCPUs."]}}